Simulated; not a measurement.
{"formula": "ScHf4Zr4", "space_group": "I4/mmm", "property": "Bader charges", "method": {"name": "r²SCAN, with Bader's analysis of an all-electron density by linearised augmented plane waves (LAPW), on the structure that was relaxed by PAW", "program": "The DFT code, after a first analysis in the DFT code", "known_error": "LAPW is used since a first analysis by PAW showed a very flat density between the atoms. There a small change of the density can create, remove or multiply the electrons outside the atoms, and the DFT code warns that even a small error or strain can change an atom's charge by over 1 e. We give no figure for LAPW's own error, and these values are for one functional, one volume and one k-mesh, and for its default basis. A larger basis can still change or remove a faint maximum."}, "notes": ["A Bader charge is not an oxidation state: in a salt it's usually smaller, and in an alloy it also counts how the atoms share the space.", "Our own script averages the atoms' charges, and gives any maximum of the density on a bond between two like atoms of a non-metal or metalloid to those atoms.", "Electrons between the atoms, as in an electride, count as an atom's unless the density has a maximum there.", "The values leave out spin–orbit coupling."], "structure": {"cell": {"a": 9.639, "c": 4.464}, "sites": [["Sc", "2a", 0, 0, 0], ["Hf", "8i", 0.3391, 0, 0], ["Zr", "8h", 0.3312, 0.3312, 0]], "relaxed_in": "r²SCAN", "starting_structure": "a calculated one from the Alexandria database"}, "values": {"mean_charges_e": {"Sc": 1.18, "Hf": -0.29, "Zr": 0.02}, "mean_basin_volumes_Å3": {"Sc": 13.7, "Hf": 24.9, "Zr": 23.4}, "electrons_outside_the_atoms_per_formula_unit": 0.1}, "ground_state": {"method": "r²SCAN", "program": "dft", "energy_above_hull_meV_per_atom": 96, "magnetic_order": "none"}, "notes_on_the_results": {"notes": ["The density has maxima away from the nuclei, whose 0.10 electrons per formula unit belong to no atom.", "Those maxima are faint: on the way to a nearby nucleus the density falls by at most 0.12%. The charges of a formula unit's atoms add up to the electrons outside the atoms, and so depend on them too.", "A run by PAW on the same build, with a cutoff of 700 eV, has 0.10 electrons per formula unit outside the atoms, and the same charges within 0.01 e."]}, "run_times": {"this_property": ["r²SCAN single point with Bader charges (9 atoms, 648 k-points): 1.8 min on 4 vCPUs (Intel Xeon).", "r²SCAN all-electron LAPW single point with Bader charges (9 atoms, 648 k-points): 12 min on 4 vCPUs (Intel Xeon).", "r²SCAN single point with Bader charges (9 atoms, 648 k-points, 700 eV cutoff): 40 s on 4 vCPUs (Intel Xeon).", "Together these used 58 vCPU-minutes."]}}